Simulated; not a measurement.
{"formula": "PrLuSe3", "space_group": "Cmcm", "property": "relaxed structure and ground state", "method": {"name": "BEEF-vdW", "program": "VASP 6.6.1", "in_general": "The crystal is relaxed with density functional theory in VASP, a plane-wave PAW code, using BEEF-vdW, a nonlocal van der Waals functional that was trained on molecules, solids and surfaces, with spin. DFT starts from a learned potential's guess (PET-MAD or PET-OMat) where that lies near the starting structure, and from the starting structure too where the guess goes far. A few collinear magnetic orders are tried wherever a moment survives, and the relaxation keeps the starting symmetry unless such an order lowers it. All this is at 0 K, for perfectly ordered crystals, without zero-point energy, spin–orbit coupling or a Hubbard U. VASP gives the energies, forces and stresses, and our own optimiser moves the atoms and the cell, with the stress corrected for the finite cutoff.", "caveats": ["Holding 4f in the core can leave false steps in formation energy against La and Lu, which keep it in the valence. We haven't measured them in BEEF-vdW. A frozen 4f shell overstates the lanthanides' contraction. In our r²SCAN tests against measured cells, insulators' volumes were typically 2% too large with Pr or Nd and 1 to 2% too small with Dy to Tm, against 0.5% too large with Y, La or Lu.", "Our PAW files hold the 4f electrons of Pr in the core, as those of a trivalent ion, so its 4f moments and levels are left out unless a method treats that shell by name."]}, "notes": ["Pr is calculated as trivalent, with its 4f electrons held in the core, so their moment and levels are left out.", "Holding 4f in the core can leave false steps in formation energy against La and Lu, which keep it in the valence. We haven't measured them in BEEF-vdW. A frozen 4f shell overstates the lanthanides' contraction. In our r²SCAN tests against measured cells, insulators' volumes were typically 2% too large with Pr or Nd and 1 to 2% too small with Dy to Tm, against 0.5% too large with Y, La or Lu."], "values": {"volume_Å3_per_atom": 27.08, "density_g_per_cm3": 6.78, "formation_energy_eV_per_atom": -1.865, "band_gap_eV": 0.63, "least_direct_gap_eV": 1.05, "magnetic_order_without_4f_moments": "none"}, "structure": {"cell": {"a": 4.069, "b": 13.244, "c": 10.05}, "sites": [["Pr", "4c", 0, 0.2521, 0.25], ["Lu", "4a", 0, 0, 0], ["Se", "4c", 0, 0.9145, 0.25], ["Se", "8f", 0, 0.3571, 0.5613]], "relaxed_in": "BEEF-vdW", "starting_structure": "a measured one from the Crystallography Open Database", "before_relaxation": {"space_group": "Cmcm", "cell": {"a": 4.005, "b": 12.996, "c": 9.865}, "sites": [["Pr", "4c", 0, 0.2518, 0.25], ["Lu", "4a", 0, 0, 0], ["Se", "4c", 0, 0.9135, 0.25], ["Se", "8f", 0, 0.3562, 0.5623]]}}, "measured": ["Measured at 193 K: a = 4.005 Å, b = 12.996 Å and c = 9.865 Å (Jin et al., Inorganic Chemistry, 2007; COD 4338939). The relaxed volume is 5.5% larger. In the measured cell, the relaxed fractional coordinates put every atom within 0.02 Å of its measured place."], "notes_on_the_results": {"notes": ["Relaxed PrLuSe₃: space group Cmcm, 10 atoms in the primitive cell, 27.08 Å³ per atom, 6.78 g/cm³", "Neighbours: Pr has 8 Se (2 at 2.96, 4 at 3.14 and 2 at 3.42 Å). Lu has 6 Se (2 at 2.76 and 4 at 2.85 Å) [LuSe₆ octahedron, angles 86 to 94°]. Se1 has 2 Lu at 2.76 Å and 2 Pr at 2.96 Å. Se2 has 2 Lu at 2.85 Å (91° apart) and 3 Pr (2 at 3.14 and 1 at 3.42 Å).", "Formation energy: −1.865 eV per atom, from double hcp Pr (space group P6_3/mmc), hcp Lu (space group P6_3/mmc) and trigonal Se (space group P3_121).", "Magnetism: no moments survive from a start with parallel spins. Pr's 4f moment is left out, since its 4f electrons are held in the core.", "Band gap (BEEF-vdW): 0.63 eV, indirect, from Γ to the zone-boundary point k = (0, 1, 0). The least direct gap is 1.05 eV, at a point near k = (0, 0.67, 0). Here k is in the reciprocal axes of the conventional cell."]}, "run_times": {"this_calculation": ["VASP, BEEF-vdW single point, 2 runs (10 atoms): 41 s (24 k-points, spin-polarised, light settings) and 89 s (96 k-points) on 16 vCPUs.", "The learned potential PET-OMat, finite-difference Hessian to precondition DFT's relaxation (10 atoms): 6 s on 4 vCPUs (AMD EPYC).", "VASP, BEEF-vdW relaxation (10 atoms, 48 k-points, 3 steps): 2.5 min on 16 vCPUs (Intel Xeon).", "VASP, BEEF-vdW single point with band energies (10 atoms, 96 k-points, bands at 114 k-points): 2.2 min on 16 vCPUs (Intel Xeon).", "Together these used 1.8 vCPU-hours."]}}